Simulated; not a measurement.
{"defect": "N in place of O", "passivant": "H", "place": "5.9 Å into the β-Ga₂O₃ from interface 1, β-Ga₂O₃(-201) under amorphous Al₂O₃", "stack": "amorphous Al₂O₃ on β-Ga₂O₃(-201)", "series": ["H beside N on the O site of β-Ga₂O₃ in a stack of amorphous Al₂O₃ on β-Ga₂O₃(-201), by its depth at interface 1, β-Ga₂O₃(-201) under amorphous Al₂O₃"], "model": "The clean cell has 270 atoms and is 10.6 × 10.6 Å in the plane. It repeats 14 Å of β-Ga₂O₃ and 11 Å of amorphous Al₂O₃, with no vacuum. The periodic stack has 14 Å of β-Ga₂O₃(-201), at its own lattice, and 11 Å of amorphous Al₂O₃, with two abrupt interfaces and no hydrogen. The glass was melted and quenched between the crystal's faces, with springs to keep the crystal whole, on the learned potential NEP89, and then annealed on the learned potential PET-MAD, while a restraint kept the layers from polarising along the normal. This one was chosen from 8 that r²SCAN relaxed, by their energies, gaps, built-in fields and odd coordinations. r²SCAN aged it by keeping whichever of 350 local disturbances lowered it, and relaxed its atoms and its period. It keeps a mean in-plane tension of 4 GPa, the interfaces' own included. It is one model of many possible local structures. The Al₂O₃ has partly ordered, following the crystal, with its O in five planes, so it is no true glass, though its band edges are taken as the glass's.", "method": "Plane-wave PAW DFT in our DFT code, with waves that fade out about a cutoff of 510 eV and end at 561, the one k-point (¼, ¼, ¼) and 0.01 eV of Gaussian smearing. The meta-GGA r²SCAN and the screened hybrid HSE06 each relaxed all the atoms, at a fixed lattice. The learned potential PET-MAD, which knows no charge, relaxed 48 starts of the bare defect and 82 with the passivant, and proposed their forms. Rough neutral single points, and then the relaxed states' orbitals, suggested which charges could be stable with the Fermi level between about 0.0 and 4.4 eV on HSE06's scale below. No charge past ±4 was tried, nor past ±2 in a cell that differs from the clean one only by an O atom or an added H. This case is an exception, as its search went on to +6. r²SCAN relaxed the likeliest forms, and any that were built by rule, with the charge +5, +4, +3, +2, +1, 0 or −1 when bare and +6, +5, +4, +3, +2, +1 or 0 with the passivant. In each charge that the bare defect or the passivated one held, it also relaxed any new form among the lowest two that another learned potential found from those forms and 32 or more distortions. For the bare and the passivated defect that search had two rounds, whose starts and forms are counted together, repeats included. The second had more and other distortions, and handed up to twice as many forms to r²SCAN. There were also starts with the guest bonded to nearby O atoms, as nitrite, sulfite or selenite, and with any H of its own as a proton beside it. After that, each cell was started from the other's stable states, with the passivant taken out or put in as ions. In the end, in the model of the images, one Gaussian and its dipole were replaced, unless that gave a lower energy, by three Gaussian charges of either sign, at the defect's centre and 4 Å above and below it, which add up to its own and are fitted to the far atoms' potential. The forms were then ranked again. HSE06 relaxed the lowest of them, and further starts. Each charge's lowest state was then solved again with a free spin and a search for lower electronic states. A charge counts only if it stays at the defect, and its periodic images are removed by this study's own solution of Komsa and Pasquarello's model for layered dielectrics. The single points are only of the charges that HSE06 holds. So small a cell can't show a shallow level. A layer's band edges are calculated apart, in the same functional on a k-mesh, and lined up by the potential at its inner atoms. They are the bulk material's, and lack a thin layer's confinement, though a monolayer's are those of the lone sheet. A crystal's have r²SCAN's shift from spin–orbit coupling, which nothing else has, and a glass's lie in the tails of its bands. No energy has vibrations or temperature.", "known_errors": "Against 10 measured activation energies of H₂'s reaction with dangling bonds and of the H's loss, with zero-point terms, HSE06 was 0.35 eV off on average (16% of their size). That missed our marks, but beat predicting no change between like cases. The others' mean misses were: HISS 0.36 eV (17%), r²SCAN 0.39 eV (18%). At the Si and Ge of a channel, its barriers counted from H₂ in the gas were on average 0.33 eV too low (21%), and its energies to free an H atom 0.48 eV too high (18%). Some of the measured barriers count from H₂ dissolved in the oxide, which could move that first error by 0.1 eV (6%) either way. Those are all in Si, SiGe, SiC or SiO₂, and no other material's, passivant's or step's energy was checked. r²SCAN's anharmonic X–H stretches were on average 2.6% from 12 measured ones, some of them on free surfaces. That failed our check, as it did no better between like cases than predicting no change. Against 10 measured levels of dangling bonds at Si and SiC under SiO₂, HSE06 was 0.58 eV off on average (28% of the gap). That failed our check, as it did no better between like cases than predicting no change. On Si its +1/0 levels were on average 0.31 eV too low (28%), and its 0/−1 levels 0.13 eV too high (12%). On SiC those of a C adatom over a second-layer C, which may not be the measured centre, were 2.01 eV too high (62%). Against 46 measured levels of main-group defects in bulk crystals, placed in the middle of such stacks' channels, HSE06 gave a value for 43, and was 0.13 eV off on average (7% of the gap). That missed our marks, but beat predicting no change between like cases. Against 24 measured levels of transition metals placed likewise, HSE06 was 0.18 eV off on average (13% of the gap). That passed our check. Against 9 measured levels in insulators, which are less surely assigned, HSE06 gave a value for 7, and was 0.54 eV off on average (8% of the insulator's calculated gap), mostly too low. That missed our marks, but beat predicting no change between like cases. Against 36 measured valence offsets at insulators, HSE06 was 0.73 eV off on average (36% of their size), mostly too low. That missed our marks, but beat predicting no change between like cases. HSE06's isotropic hyperfine couplings were a median of 22% from 9 measured ones. That missed our marks, but beat predicting no change between like cases. This stack's HSE06 barrier for holes from β-Ga₂O₃ into amorphous Al₂O₃, as a mean over its interfaces, is 0.77 eV (14% of the latter layer's calculated gap) under the median of 3 laboratories' measurements, which span 0.8 eV. A 4×4 k-mesh moved r²SCAN's formation energies of seven defects by up to 0.03 eV (about 1%) in a stack on Si that is 12 Å wide, and a Si vacancy's by 0.18 eV (about 5%) in one of 11 Å. The search for forms had one round unless the method says two, and it can miss a lower one, above all in a glass. After one round, a harder search put some charge over 0.1 eV lower in r²SCAN in 18 of 70 random defects, by 0.55 eV on average (19% of those formation energies) and up to 1.3. After two, a third round did so in 8 of 50 others, by 0.47 eV on average (23% of those formation energies) and up to 1.0. A state with fewer than two unpaired electrons had our DFT code's light search for lower electronic states, and its standard one lowered none of 180 such states. In 139 defects, VASP's r²SCAN levels on the same structures differed by 0.02 eV on average (0.8% of the first layer's HSE06 gap). In 73 cases drawn at random, a wider search from another seed found a passivated form over 0.1 eV lower in r²SCAN for 21, by up to 3.44 eV (74% of its binding energy). In 69 cases, VASP's r²SCAN binding energy on the same structures differed by 0.03 eV on average (0.5%).", "notes": ["The lone interstitial: In HSE06's charge +1 it brings the new bond O105–H271.", "In HSE06 the valence band of amorphous Al₂O₃ reaches into the gap of β-Ga₂O₃, to 0.70 eV, so a level or a Fermi level under that lies in that band.", "Bare: In HSE06 these atoms have left their sites in the clean stack, by up to 2.0 Å: in charge +5, +4, +3 and +2, N271. The energies and levels of such a charge include that rearrangement.", "Bare: In charge +3 and +1 the atoms ended in different forms in HSE06 and r²SCAN, so part of their difference is one of structure.", "Bare: In charge +5 it lies 6.3 Å into the β-Ga₂O₃ from interface 2, β-Ga₂O₃(-201) over amorphous Al₂O₃.", "Bare: In charge +4 it lies 6.5 Å into the β-Ga₂O₃ from interface 2, β-Ga₂O₃(-201) over amorphous Al₂O₃.", "Bare: In charge +3 it lies 6.9 Å into the β-Ga₂O₃ from interface 2, β-Ga₂O₃(-201) over amorphous Al₂O₃.", "Bare: In charge +2 it lies 6.6 Å into the β-Ga₂O₃ from interface 2, β-Ga₂O₃(-201) over amorphous Al₂O₃.", "Bare: In r²SCAN charge +3 and +1 has another spin than in HSE06.", "With the passivant: In r²SCAN the search found a lower electronic state for charge +6, whose energy is given without a relaxation of its own.", "With the passivant: In HSE06 these atoms have left their sites in the clean stack, by up to 1.9 Å: in charge +6, +5 and +4, N271. The energies and levels of such a charge include that rearrangement.", "With the passivant: In charge +6 it lies 5.7 Å into the β-Ga₂O₃ from interface 2, β-Ga₂O₃(-201) over amorphous Al₂O₃.", "With the passivant: In charge +5 it lies 5.9 Å into the β-Ga₂O₃ from interface 2, β-Ga₂O₃(-201) over amorphous Al₂O₃.", "With the passivant: In charge +4 it lies 5.9 Å into the β-Ga₂O₃ from interface 2, β-Ga₂O₃(-201) over amorphous Al₂O₃.", "With the passivant: In charge +3 it lies 6.2 Å into the β-Ga₂O₃ from interface 2, β-Ga₂O₃(-201) over amorphous Al₂O₃.", "With the passivant: In charge +2 it lies 6.4 Å into the β-Ga₂O₃ from interface 2, β-Ga₂O₃(-201) over amorphous Al₂O₃.", "With the passivant: In charge +1 it lies 6.5 Å into the β-Ga₂O₃ from interface 2, β-Ga₂O₃(-201) over amorphous Al₂O₃.", "With the passivant: In charge 0 it lies 6.4 Å into the β-Ga₂O₃ from interface 2, β-Ga₂O₃(-201) over amorphous Al₂O₃."], "conventions": "Edges, levels and orbitals count from each functional's own valence edge of β-Ga₂O₃, where that layer comes nearest to the bare defect, though a lone interstitial inside that layer counts from the edge at its own place. A built-in field makes that edge vary with depth, which moves any energy that changes the charge. A binding energy is what it takes to remove the passivant, and a reaction energy is negative where passivation gives energy off. An energy at an edge or at mid-gap has the Fermi level there in β-Ga₂O₃, and each defect in its lowest held charge. Atoms keep their numbers in the clean stack, added ones follow those, and z runs across the layers. Each near atom is at its periodic image nearest the defect, so a bond may cross the cell's edge. An IAO charge is an atom's charge in our DFT code's intrinsic atomic orbitals.", "band_edges_eV": {"HSE06": {"β-Ga₂O₃": {"valence": 0.0, "conduction": 4.19}, "amorphous Al₂O₃": {"valence": 0.7, "conduction": 6.13}}, "HISS": {"β-Ga₂O₃": {"valence": 0.0, "conduction": 5.35}, "amorphous Al₂O₃": {"valence": 0.76, "conduction": 7.26}}, "TASK": {"β-Ga₂O₃": {"valence": 0.0, "conduction": 4.22}, "amorphous Al₂O₃": {"valence": 0.75, "conduction": 6.86}}, "r²SCAN": {"β-Ga₂O₃": {"valence": 0.0, "conduction": 3.02}, "amorphous Al₂O₃": {"valence": 0.69, "conduction": 5.06}}, "G₀W₀ from HSE06, in the bulk crystal, on HSE06's scale, with no like correction to the defect's levels": {"known_error": "G₀W₀'s edges aren't shown to be better than the hybrids'.", "β-Ga₂O₃": {"valence": -1.09, "conduction": 4.38}}}, "binding_energy_eV": {"against a free H atom": {"with both in charge +5": {"HSE06": 3.41, "HISS": 3.68, "r²SCAN": 3.41}, "with both in charge +4": {"HSE06": 3.27, "HISS": 3.36, "r²SCAN": 3.33}, "with both in charge +3": {"HSE06": 3.07, "HISS": 3.2, "r²SCAN": 3.08}, "with both in charge +2": {"HSE06": 3.79, "HISS": 3.76, "r²SCAN": 3.85}, "with both in charge +1": {"HSE06": 4.45, "HISS": 4.49, "r²SCAN": 6.08}, "with both in charge 0": {"HSE06": 4.26, "HISS": 4.28, "r²SCAN": 4.15}, "at the valence edge": {"HSE06": 3.89, "HISS": 4.55, "r²SCAN": 3.33}, "at mid-gap": {"HSE06": 3.86, "HISS": 4.0, "r²SCAN": 3.57}, "at the conduction edge": {"HSE06": 1.76, "HISS": 1.32, "r²SCAN": 2.06}}, "against interstitial H, as found at one place 4.3 Å into the β-Ga₂O₃": {"at the valence edge, where HSE06 gives that the charge +1": {"r²SCAN": -1.12}, "at mid-gap, where HSE06 gives that the charge +1": {"HSE06": 0.65, "r²SCAN": 0.63}, "at the conduction edge, where HSE06 gives that the charge +1": {"HSE06": 0.65, "r²SCAN": 0.63}}}, "reaction_energy_at_mid-gap_eV": {"exchanging atoms with H₂ molecules": {"HSE06": -1.59, "HISS": -1.74, "r²SCAN": -1.23}}, "effect on the gap of β-Ga₂O₃": {"bare, it has a deep level in the gap, though the search didn't reach charge +7, which may be lower; with the passivant, it has a deep level in the gap, though the search didn't reach charge +8, which may be lower": ["HSE06", "HISS", "TASK", "r²SCAN"]}, "lowest_held_charges_as_the_Fermi_level_rises_through_that_gap": {"bare": {"HSE06": ["+5", "+4", "0", "−1"], "HISS": ["+5", "+4", "0", "−1"], "TASK": ["+5", "+4", "+1", "0", "−1"], "r²SCAN": ["+4", "0", "−1"]}, "passivated": {"HSE06": ["+6", "+5", "+4", "+1", "0"], "HISS": ["+6", "+5", "+4", "+1", "0"], "TASK": ["+1", "0"], "r²SCAN": ["+4", "+1", "0"]}}, "charge_transition_levels_eV": {"bare": {"+5/+4": {"HSE06": 0.82, "HISS": 1.29, "TASK": 0.01, "r²SCAN": -0.1}, "+4/+3, which are never the lowest together in HSE06": {"HSE06": 1.46, "HISS": 2.06, "TASK": 0.56, "r²SCAN": 0.39}, "+4/0": {"HSE06": 1.37, "HISS": 1.98, "TASK": 0.29, "r²SCAN": 0.35}, "+3/+2, which are never the lowest together in HSE06": {"HSE06": 1.55, "HISS": 2.07, "TASK": 0.55, "r²SCAN": 0.66}, "+2/+1, which are never the lowest together in HSE06": {"HSE06": 1.39, "HISS": 2.08, "TASK": -0.49, "r²SCAN": 1.78}, "+1/0, which are never the lowest together in HSE06": {"HSE06": 1.07, "HISS": 1.7, "TASK": 0.52, "r²SCAN": -1.43}, "0/−1": {"HSE06": 1.69, "HISS": 2.39, "TASK": 0.98, "r²SCAN": 0.93}}, "passivated": {"+6/+5": {"HSE06": 0.48, "HISS": 0.86, "TASK": -0.18, "r²SCAN": -0.52}, "+5/+4": {"HSE06": 0.95, "HISS": 1.61, "TASK": -0.04, "r²SCAN": -0.02}, "+4/+3, which are never the lowest together in HSE06": {"HSE06": 1.66, "HISS": 2.22, "TASK": 0.53, "r²SCAN": 0.64}, "+4/+1": {"HSE06": 1.07, "HISS": 1.69, "TASK": -0.07, "r²SCAN": 0.03}, "+3/+2, which are never the lowest together in HSE06": {"HSE06": 0.83, "HISS": 1.5, "TASK": -0.09, "r²SCAN": -0.11}, "+2/+1, which are never the lowest together in HSE06": {"HSE06": 0.73, "HISS": 1.35, "TASK": -0.64, "r²SCAN": -0.44}, "+1/0": {"HSE06": 1.25, "HISS": 1.91, "TASK": 0.53, "r²SCAN": 0.51}}}, "agreement_of_the_functionals": {"spread_of_the_binding_energy_at_mid-gap": "0.43 eV, or 11% of HSE06's binding energy", "all_give_the_reaction_with_the_elements_one_sign": true}, "bare_at_mid-gap_in_HSE06": [{"charge": "−1", "net_spin_moment_mu_B": 0, "atoms": [{"atom": "N271", "bonds_angstrom": {"Ga42": 1.853, "Ga33": 1.931, "Ga27": 1.964, "Ga26": 1.966}, "bond_angles_degrees": [95.4, 101.5, 101.6, 113.1, 119.9, 121.7], "iao_charge": -0.91}], "new_bonds_angstrom": {"Ga26–N271": 1.97, "Ga27–N271": 1.96, "Ga33–N271": 1.93, "Ga42–N271": 1.85}, "largest_move_of_a_host_atom_angstrom": {"within 5 Å": 0.1, "beyond": 0.05}, "localised_orbitals": [{"eV": 0.9, "spin": "both", "filling": 1.0, "share_on_the_near_atoms": 0.88, "largest_shares": {"N271": 0.45}}, {"eV": 0.93, "spin": "both", "filling": 1.0, "share_on_the_near_atoms": 0.88, "largest_shares": {"N271": 0.45}}], "included_correction_for_periodic_images_eV": 0.1}], "passivated_in_HSE06": [{"charge": "+6", "net_spin_moment_mu_B": 0, "atoms": [{"atom": "N271", "bonds_angstrom": {"O62": 1.229, "O70": 1.23, "Ga33": 2.039}, "bond_angles_degrees": [119.2, 119.3, 121.4], "iao_charge": 0.41}, {"atom": "H272", "bonds_angstrom": {"O75": 0.98}, "iao_charge": 0.4}, {"atom": "Ga17", "bonds_angstrom": {"O107": 1.814, "O94": 1.824, "O91": 1.857, "O138": 1.977}, "bond_angles_degrees": [86.7, 89.2, 106.4, 114.5, 115.8, 138.3], "iao_charge": 1.13, "iao_charge_in_the_clean_stack": 1.15}, {"atom": "O62", "bonds_angstrom": {"N271": 1.229, "Ga27": 2.054}, "bond_angles_degrees": [126.1], "iao_charge": -0.27, "iao_charge_in_the_clean_stack": -0.74}, {"atom": "Ga18", "bonds_angstrom": {"O110": 1.812, "O97": 1.828, "O91": 1.835, "O135": 1.954}, "bond_angles_degrees": [87.3, 87.6, 109.8, 114.1, 116.6, 139.5], "iao_charge": 1.12, "iao_charge_in_the_clean_stack": 1.14}, {"atom": "O70", "bonds_angstrom": {"N271": 1.23, "Ga26": 2.099}, "bond_angles_degrees": [125.3], "iao_charge": -0.28, "iao_charge_in_the_clean_stack": -0.74}, {"atom": "Ga32", "bonds_angstrom": {"O73": 1.866, "O79": 1.925, "O82": 1.927, "O63": 2.007, "O67": 2.03}, "iao_charge": 1.15, "iao_charge_in_the_clean_stack": 1.12}, {"atom": "Ga33", "bonds_angstrom": {"O86": 1.815, "O76": 1.826, "O79": 1.827, "N271": 2.039, "O89": 2.046}, "iao_charge": 1.09, "iao_charge_in_the_clean_stack": 1.12}], "new_bonds_angstrom": {"Ga17–O138": 1.98, "Ga18–O135": 1.95, "Ga33–O89": 2.05, "Ga33–N271": 2.04, "Ga42–O136": 2.06, "O62–N271": 1.23, "O70–N271": 1.23, "O75–H272": 0.98}, "broken_bonds_angstrom": {"Ga17–O62": 3.33, "Ga18–O70": 3.02, "Ga32–O70": 2.65, "Ga33–O62": 2.85, "Ga33–O70": 2.85, "Ga34–O62": 2.6, "O135–Al185": 2.93, "O138–Al192": 2.94}, "largest_move_of_a_host_atom_angstrom": {"within 5 Å": 1.18, "beyond": 0.55}, "localised_orbitals": [{"eV": 1.44, "spin": "both", "filling": 0.0, "share_on_the_near_atoms": 0.93, "largest_shares": {"N271": 0.43, "O62": 0.18, "O70": 0.18}}], "included_correction_for_periodic_images_eV": 3.32}, {"charge": "+5", "net_spin_moment_mu_B": 1, "atoms": [{"atom": "N271", "bonds_angstrom": {"O62": 1.313, "O70": 1.324, "Ga33": 1.93}, "bond_angles_degrees": [116.6, 116.7, 117.8], "iao_charge": 0.16}, {"atom": "H272", "bonds_angstrom": {"O75": 0.975}, "iao_charge": 0.41}, {"atom": "Ga17", "bonds_angstrom": {"O107": 1.81, "O94": 1.816, "O91": 1.844, "O138": 1.986}, "bond_angles_degrees": [86.3, 88.7, 107.2, 116.4, 117.0, 134.9], "iao_charge": 1.14, "iao_charge_in_the_clean_stack": 1.15}, {"atom": "O62", "bonds_angstrom": {"N271": 1.313, "Ga27": 1.905}, "bond_angles_degrees": [112.0], "iao_charge": -0.4, "iao_charge_in_the_clean_stack": -0.74}, {"atom": "Ga18", "bonds_angstrom": {"O110": 1.807, "O97": 1.815, "O91": 1.816, "O135": 2.001}, "bond_angles_degrees": [85.7, 85.9, 113.0, 116.2, 121.6, 130.0], "iao_charge": 1.14, "iao_charge_in_the_clean_stack": 1.14}, {"atom": "O70", "bonds_angstrom": {"N271": 1.324, "Ga26": 1.921}, "bond_angles_degrees": [110.9], "iao_charge": -0.41, "iao_charge_in_the_clean_stack": -0.74}, {"atom": "Ga32", "bonds_angstrom": {"O73": 1.873, "O82": 1.919, "O79": 1.927, "O63": 1.978, "O67": 2.042}, "iao_charge": 1.15, "iao_charge_in_the_clean_stack": 1.12}, {"atom": "Ga33", "bonds_angstrom": {"O76": 1.824, "O79": 1.824, "O86": 1.83, "N271": 1.93, "O89": 2.252}, "iao_charge": 1.1, "iao_charge_in_the_clean_stack": 1.12}], "new_bonds_angstrom": {"Ga17–O138": 1.99, "Ga18–O135": 2.0, "Ga33–O89": 2.25, "Ga33–N271": 1.93, "Ga42–O136": 2.06, "O62–N271": 1.31, "O70–N271": 1.32, "O75–H272": 0.97}, "broken_bonds_angstrom": {"Ga17–O62": 3.23, "Ga18–O70": 2.78, "Ga32–O70": 2.7, "Ga33–O62": 2.78, "Ga33–O70": 2.8, "Ga34–O62": 2.6, "O135–Al185": 2.98, "O138–Al192": 2.96}, "largest_move_of_a_host_atom_angstrom": {"within 5 Å": 1.12, "beyond": 0.58}, "hirshfeld_spins": {"N271": 0.53, "O62": 0.18, "O70": 0.16}, "hyperfine_couplings_MHz": [{"atom": "Ga27", "isotope": "Ga-69", "isotropic": 182.5, "principal_values": [172.6, 173.6, 201.4]}, {"atom": "Ga26", "isotope": "Ga-69", "isotropic": 154.8, "principal_values": [146.1, 146.8, 171.4]}, {"atom": "N271", "isotope": "N-14", "isotropic": 45.1, "principal_values": [6.6, 7.5, 121.3]}, {"atom": "O62", "isotope": "O-17", "isotropic": -19.9, "principal_values": [-86.3, 12.0, 14.7]}], "localised_orbitals": [{"eV": -0.47, "spin": "up", "filling": 1.0, "share_on_the_near_atoms": 0.88, "largest_shares": {"N271": 0.39, "O62": 0.2, "O70": 0.18}}, {"eV": 2.94, "spin": "down", "filling": 0.0, "share_on_the_near_atoms": 0.94, "largest_shares": {"N271": 0.51, "O62": 0.16, "O70": 0.14}}], "included_correction_for_periodic_images_eV": 2.31}, {"charge": "+4", "net_spin_moment_mu_B": 0, "atoms": [{"atom": "N271", "bonds_angstrom": {"O62": 1.395, "O70": 1.488, "Ga33": 1.935, "Ga26": 2.04}, "bond_angles_degrees": [75.3, 94.3, 96.8, 110.7, 121.5, 144.0], "iao_charge": -0.1}, {"atom": "H272", "bonds_angstrom": {"O75": 0.975}, "iao_charge": 0.39}, {"atom": "Ga17", "bonds_angstrom": {"O107": 1.82, "O94": 1.836, "O91": 1.856, "O138": 1.97}, "bond_angles_degrees": [86.7, 86.9, 106.7, 113.4, 115.1, 141.8], "iao_charge": 1.15, "iao_charge_in_the_clean_stack": 1.15}, {"atom": "O62", "bonds_angstrom": {"N271": 1.395, "Ga27": 1.865}, "bond_angles_degrees": [106.8], "iao_charge": -0.47, "iao_charge_in_the_clean_stack": -0.74}, {"atom": "Ga33", "bonds_angstrom": {"O76": 1.816, "O79": 1.821, "O86": 1.852, "N271": 1.935}, "bond_angles_degrees": [95.4, 105.1, 107.0, 109.0, 109.9, 128.0], "iao_charge": 1.14, "iao_charge_in_the_clean_stack": 1.12}, {"atom": "O70", "bonds_angstrom": {"N271": 1.488, "Ga18": 1.904, "Ga26": 2.198, "Ga32": 2.26}, "bond_angles_degrees": [63.9, 93.1, 106.7, 119.5, 125.1, 126.5], "iao_charge": -0.49, "iao_charge_in_the_clean_stack": -0.74}, {"atom": "Ga34", "bonds_angstrom": {"O77": 1.871, "O90": 1.879, "O66": 1.932, "O76": 1.964, "O68": 2.1}, "iao_charge": 1.15, "iao_charge_in_the_clean_stack": 1.12}, {"atom": "O138", "bonds_angstrom": {"Ga17": 1.97, "Ga9": 1.996, "Ga2": 2.006, "Ga8": 2.078}, "bond_angles_degrees": [90.1, 90.9, 93.1, 101.4, 127.2, 131.3], "iao_charge": -0.75, "iao_charge_in_the_clean_stack": -0.76}], "new_bonds_angstrom": {"Ga17–O138": 1.97, "Ga26–N271": 2.04, "Ga33–N271": 1.94, "Ga42–O136": 2.06, "O62–N271": 1.4, "O70–N271": 1.49, "O75–H272": 0.97}, "broken_bonds_angstrom": {"Ga17–O62": 3.48, "Ga33–O62": 2.47, "Ga33–O70": 2.58, "Ga34–O62": 2.87, "O138–Al192": 2.83}, "largest_move_of_a_host_atom_angstrom": {"within 5 Å": 1.25, "beyond": 0.48}, "localised_orbitals": [{"eV": -0.47, "spin": "both", "filling": 1.0, "share_on_the_near_atoms": 0.74, "largest_shares": {"N271": 0.23, "O62": 0.21, "O70": 0.15}}], "included_correction_for_periodic_images_eV": 1.52}, {"charge": "+3", "net_spin_moment_mu_B": 1, "atoms": [{"atom": "N271", "bonds_angstrom": {"O62": 1.386, "Ga33": 1.893, "Ga26": 2.108}, "bond_angles_degrees": [90.9, 117.3, 121.1], "iao_charge": -0.29}, {"atom": "H272", "bonds_angstrom": {"O75": 0.968}, "iao_charge": 0.4}, {"atom": "Ga17", "bonds_angstrom": {"O107": 1.819, "O94": 1.836, "O91": 1.851, "O138": 1.964}, "bond_angles_degrees": [86.6, 88.4, 109.7, 112.6, 114.8, 140.1], "iao_charge": 1.14, "iao_charge_in_the_clean_stack": 1.15}, {"atom": "O62", "bonds_angstrom": {"N271": 1.386, "Ga27": 1.848}, "bond_angles_degrees": [90.3], "iao_charge": -0.42, "iao_charge_in_the_clean_stack": -0.74}, {"atom": "Ga33", "bonds_angstrom": {"O79": 1.819, "O76": 1.855, "O86": 1.867, "N271": 1.893}, "bond_angles_degrees": [95.7, 102.8, 105.1, 106.4, 122.5, 126.0], "iao_charge": 1.12, "iao_charge_in_the_clean_stack": 1.12}, {"atom": "O70", "bonds_angstrom": {"Ga18": 1.824, "Ga26": 1.946, "Ga32": 1.967}, "bond_angles_degrees": [101.4, 119.0, 130.8], "iao_charge": -0.75, "iao_charge_in_the_clean_stack": -0.74}, {"atom": "Ga34", "bonds_angstrom": {"O77": 1.885, "O90": 1.891, "O76": 1.942, "O66": 1.951, "O68": 2.114}, "iao_charge": 1.15, "iao_charge_in_the_clean_stack": 1.12}, {"atom": "O138", "bonds_angstrom": {"Ga17": 1.964, "Ga9": 2.006, "Ga2": 2.009, "Ga8": 2.08}, "bond_angles_degrees": [89.2, 92.1, 93.3, 101.1, 127.9, 130.7], "iao_charge": -0.75, "iao_charge_in_the_clean_stack": -0.76}], "new_bonds_angstrom": {"Ga17–O138": 1.96, "Ga26–N271": 2.11, "Ga33–N271": 1.89, "Ga42–O136": 2.08, "O62–N271": 1.39, "O75–H272": 0.97}, "broken_bonds_angstrom": {"Ga17–O62": 3.56, "Ga33–O70": 2.67, "Ga34–O62": 2.62, "O138–Al192": 2.83}, "largest_move_of_a_host_atom_angstrom": {"within 5 Å": 1.2, "beyond": 0.49}, "hirshfeld_spins": {"N271": 0.6, "O62": 0.22}, "hyperfine_couplings_MHz": [{"atom": "N271", "isotope": "N-14", "isotropic": 31.6, "principal_values": [-6.7, -4.4, 106.0]}, {"atom": "O62", "isotope": "O-17", "isotropic": -20.8, "principal_values": [-101.8, 17.9, 21.5]}, {"atom": "Ga33", "isotope": "Ga-69", "isotropic": -83.7, "principal_values": [-87.7, -85.0, -78.5]}, {"atom": "O70", "isotope": "O-17", "isotropic": -44.3, "principal_values": [-74.8, -29.4, -28.8]}], "localised_orbitals": [{"eV": -0.41, "spin": "up", "filling": 1.0, "share_on_the_near_atoms": 0.87, "largest_shares": {"N271": 0.34, "O62": 0.25, "O70": 0.06}}, {"eV": -0.11, "spin": "down", "filling": 1.0, "share_on_the_near_atoms": 0.91, "largest_shares": {"N271": 0.37, "O62": 0.27, "Ga33": 0.06}}, {"eV": 0.01, "spin": "up", "filling": 1.0, "share_on_the_near_atoms": 0.91, "largest_shares": {"N271": 0.44, "O62": 0.23, "O70": 0.16}}, {"eV": 3.51, "spin": "down", "filling": 0.0, "share_on_the_near_atoms": 0.93, "largest_shares": {"N271": 0.54, "O62": 0.19}}], "included_correction_for_periodic_images_eV": 0.86}, {"charge": "+2", "net_spin_moment_mu_B": 0, "atoms": [{"atom": "N271", "bonds_angstrom": {"O62": 1.539, "Ga27": 1.955, "Ga26": 1.965, "Ga42": 1.989}, "bond_angles_degrees": [67.9, 104.3, 111.2, 116.7, 117.3, 129.9], "iao_charge": -0.54}, {"atom": "H272", "bonds_angstrom": {"O75": 0.966}, "iao_charge": 0.4}, {"atom": "Ga17", "bonds_angstrom": {"O107": 1.82, "O94": 1.836, "O91": 1.852, "O138": 1.956}, "bond_angles_degrees": [86.9, 88.9, 109.2, 112.4, 113.7, 141.1], "iao_charge": 1.14, "iao_charge_in_the_clean_stack": 1.15}, {"atom": "O62", "bonds_angstrom": {"N271": 1.539, "Ga33": 1.835, "Ga27": 1.981}, "bond_angles_degrees": [66.1, 94.4, 154.8], "iao_charge": -0.51, "iao_charge_in_the_clean_stack": -0.74}, {"atom": "Ga26", "bonds_angstrom": {"O71": 1.938, "O84": 1.955, "N271": 1.965, "O63": 1.983, "O70": 2.011}, "iao_charge": 1.09, "iao_charge_in_the_clean_stack": 1.12}, {"atom": "O75", "bonds_angstrom": {"H272": 0.966, "Ga21": 1.875, "Ga27": 2.167}, "bond_angles_degrees": [103.5, 105.7, 123.8], "iao_charge": -0.68, "iao_charge_in_the_clean_stack": -0.77}, {"atom": "Ga34", "bonds_angstrom": {"O77": 1.865, "O76": 1.927, "O90": 1.928, "O66": 1.97, "O68": 2.11}, "iao_charge": 1.15, "iao_charge_in_the_clean_stack": 1.12}, {"atom": "O138", "bonds_angstrom": {"Ga17": 1.956, "Ga2": 2.01, "Ga9": 2.018, "Ga8": 2.088}, "bond_angles_degrees": [89.0, 91.8, 93.1, 100.6, 128.2, 131.0], "iao_charge": -0.75, "iao_charge_in_the_clean_stack": -0.76}], "new_bonds_angstrom": {"Ga17–O138": 1.96, "Ga26–N271": 1.96, "Ga27–N271": 1.96, "Ga42–N271": 1.99, "O62–N271": 1.54, "O75–H272": 0.97}, "broken_bonds_angstrom": {"Ga17–O62": 3.95, "Ga26–O75": 2.38, "Ga34–O62": 2.7, "O138–Al192": 2.81}, "largest_move_of_a_host_atom_angstrom": {"within 5 Å": 1.22, "beyond": 0.29}, "localised_orbitals": [{"eV": -0.13, "spin": "both", "filling": 1.0, "share_on_the_near_atoms": 0.48, "largest_shares": {"N271": 0.23, "O62": 0.12, "O207": 0.05, "O213": 0.04}}, {"eV": -0.03, "spin": "both", "filling": 1.0, "share_on_the_near_atoms": 0.78, "largest_shares": {"N271": 0.33, "O62": 0.23}}], "included_correction_for_periodic_images_eV": 0.33}, {"charge": "+1", "net_spin_moment_mu_B": 1, "atoms": [{"atom": "N271", "bonds_angstrom": {"Ga42": 1.927, "Ga26": 1.968, "Ga27": 1.98}, "bond_angles_degrees": [106.3, 121.1, 124.5], "iao_charge": -0.6}, {"atom": "H272", "bonds_angstrom": {"O75": 0.986}, "iao_charge": 0.37}], "new_bonds_angstrom": {"Ga26–N271": 1.97, "Ga27–N271": 1.98, "Ga42–N271": 1.93, "O75–H272": 0.99}, "largest_move_of_a_host_atom_angstrom": {"within 5 Å": 0.26, "beyond": 0.07}, "hirshfeld_spins": {"N271": 0.71}, "hyperfine_couplings_MHz": [{"atom": "Ga42", "isotope": "Ga-69", "isotropic": -102.3, "principal_values": [-109.6, -105.6, -91.8]}, {"atom": "Ga33", "isotope": "Ga-69", "isotropic": -92.3, "principal_values": [-102.4, -101.0, -73.6]}, {"atom": "N271", "isotope": "N-14", "isotropic": 25.4, "principal_values": [-12.4, -12.3, 100.9]}, {"atom": "O70", "isotope": "O-17", "isotropic": -12.3, "principal_values": [-25.4, -6.1, -5.5]}], "localised_orbitals": [{"eV": 2.54, "spin": "down", "filling": 0.0, "share_on_the_near_atoms": 0.88, "largest_shares": {"N271": 0.63}}], "included_correction_for_periodic_images_eV": 0.07}, {"charge": "0", "net_spin_moment_mu_B": 0, "atoms": [{"atom": "N271", "bonds_angstrom": {"Ga42": 1.881, "Ga27": 1.939, "Ga26": 1.942, "Ga33": 1.956}, "bond_angles_degrees": [101.2, 102.0, 105.2, 111.3, 116.2, 118.6], "iao_charge": -0.9}, {"atom": "H272", "bonds_angstrom": {"O75": 0.986}, "iao_charge": 0.37}], "new_bonds_angstrom": {"Ga26–N271": 1.94, "Ga27–N271": 1.94, "Ga33–N271": 1.96, "Ga42–N271": 1.88, "O75–H272": 0.99}, "largest_move_of_a_host_atom_angstrom": {"within 5 Å": 0.29, "beyond": 0.06}, "localised_orbitals": [{"eV": 0.29, "spin": "both", "filling": 1.0, "share_on_the_near_atoms": 0.66, "largest_shares": {"N271": 0.35, "O62": 0.06, "O70": 0.06}}, {"eV": 0.47, "spin": "both", "filling": 1.0, "share_on_the_near_atoms": 0.73, "largest_shares": {"N271": 0.41, "O70": 0.07}}], "included_correction_for_periodic_images_eV": -0.01, "near_atoms_angstrom": {"O75": [0.63, -0.85, -0.69], "Ga26": [1.11, 0.77, 0.73], "H272": [0.61, -0.31, -1.51], "N271": [-0.61, 0.31, 1.51], "Ga27": [-1.13, -1.36, 0.67], "O70": [-0.07, 2.01, -0.45], "O62": [-2.29, -0.23, -0.56], "Ga33": [-1.81, 1.57, 0.63], "O84": [2.21, -0.41, 1.81], "Ga18": [-0.07, 1.89, -2.27], "O71": [2.66, 1.25, -0.36], "O83": [0.03, -2.5, 1.77], "Ga21": [1.81, -2.19, -1.3], "O110": [1.04, 0.56, -2.92], "Ga42": [-0.74, 0.44, 3.39], "O107": [-1.03, -1.51, -3.28], "O76": [-3.42, 1.0, 1.56], "O117": [1.79, -2.2, -3.16], "Ga11": [0.53, -0.87, -4.27]}}], "hydrogen's_vibrations_in_r²SCAN": {"charge": "0", "stretches_with_only_that_bond's_atoms_moving_per_cm": [{"bond": "O75–H272", "length_angstrom": 0.989, "with_H": {"harmonic": 3232, "anharmonic_fundamental": 2911}, "with_D": {"harmonic": 2353, "anharmonic_fundamental": 2185}}], "harmonic_modes_of_its_H_with_all_other_atoms_held_per_cm": [756, 1158, 3150], "their_zero_point_energy_eV": {"H": 0.314, "D": 0.222}}, "higher_forms_with_the_passivant": {"charge +6": {"r²SCAN": [{"eV_higher": 0.16, "net_spin_moment_mu_B": 0, "new_bonds_angstrom": {"Ga17–O138": 1.96, "Ga17–O141": 2.14, "Ga17–O149": 2.26, "Ga33–O89": 2.09, "Ga33–N271": 2.04, "Ga42–O136": 2.08, "O62–N271": 1.23, "O70–N271": 1.33, "O91–H272": 0.98}, "broken_bonds_angstrom": {"Ga17–O62": 3.37, "Ga26–O70": 2.32, "Ga32–O70": 2.58, "Ga33–O62": 2.85, "Ga33–O70": 2.83, "Ga34–O62": 2.7, "O135–Al185": 2.54, "O138–Al192": 2.86}}]}, "charge +5": {"r²SCAN": [{"eV_higher": 0.16, "net_spin_moment_mu_B": 1, "new_bonds_angstrom": {"Ga17–O138": 1.96, "Ga33–O89": 2.14, "Ga33–N271": 1.96, "Ga42–O136": 2.08, "O62–N271": 1.29, "O70–N271": 1.42, "O86–H272": 1.08}, "broken_bonds_angstrom": {"Ga17–O62": 3.18, "Ga32–O70": 2.56, "Ga33–O62": 2.78, "Ga33–O70": 2.81, "Ga34–O62": 2.62, "O135–Al185": 2.43, "O138–Al192": 2.91}}, {"eV_higher": 0.2, "net_spin_moment_mu_B": 1, "new_bonds_angstrom": {"Ga17–O138": 1.99, "Ga33–O89": 2.15, "Ga33–N271": 1.96, "Ga42–O136": 2.05, "O62–N271": 1.3, "O70–N271": 1.4, "O76–H272": 0.99}, "broken_bonds_angstrom": {"Ga17–O62": 3.25, "Ga32–O70": 2.6, "Ga33–O62": 2.83, "Ga33–O70": 2.78, "Ga34–O62": 2.5, "Ga34–O76": 2.32, "O138–Al192": 2.84}}, {"eV_higher": 0.26, "net_spin_moment_mu_B": 1, "new_bonds_angstrom": {"Ga17–O138": 1.99, "Ga33–O89": 2.14, "Ga33–N271": 1.97, "Ga42–O136": 2.06, "O62–N271": 1.29, "O70–N271": 1.42, "O79–H272": 0.99}, "broken_bonds_angstrom": {"Ga17–O62": 3.27, "Ga32–O70": 2.5, "Ga33–O62": 2.75, "Ga33–O70": 2.86, "Ga34–O62": 2.59, "O138–Al192": 2.84}}]}, "charge +1": {"HSE06": [{"eV_higher": 0.07, "net_spin_moment_mu_B": 1, "new_bonds_angstrom": {"Ga27–N271": 2.0, "Ga33–N271": 1.97, "Ga42–N271": 1.9, "O107–H272": 0.96}}], "r²SCAN": [{"eV_higher": 0.08, "net_spin_moment_mu_B": 1, "new_bonds_angstrom": {"Ga27–N271": 1.99, "Ga33–N271": 1.97, "Ga42–N271": 1.89, "O107–H272": 0.97}}, {"eV_higher": 0.17, "net_spin_moment_mu_B": 1, "new_bonds_angstrom": {"Ga26–N271": 2.0, "Ga27–N271": 2.31, "Ga33–N271": 2.01, "Ga42–N271": 1.89, "O84–H272": 1.05}}, {"eV_higher": 0.56, "net_spin_moment_mu_B": 1, "new_bonds_angstrom": {"Ga26–N271": 2.21, "Ga42–N271": 1.93, "N271–H272": 1.04}}, {"eV_higher": 0.65, "net_spin_moment_mu_B": 1, "new_bonds_angstrom": {"Ga17–O138": 2.0, "Ga26–N271": 1.96, "Ga27–N271": 1.97, "Ga33–N271": 2.31, "Ga42–N271": 1.91, "O75–H272": 0.97}, "broken_bonds_angstrom": {"Ga17–O62": 3.15, "Ga26–O75": 2.32, "O138–Al192": 2.85}}]}, "charge 0": {"r²SCAN": [{"eV_higher": 0.19, "net_spin_moment_mu_B": 0, "new_bonds_angstrom": {"Ga26–N271": 1.97, "Ga27–N271": 1.96, "Ga33–N271": 1.95, "Ga42–N271": 1.86, "O83–H272": 1.05}}, {"eV_higher": 0.27, "net_spin_moment_mu_B": 0, "new_bonds_angstrom": {"Ga26–H272": 1.92, "Ga27–N271": 1.99, "Ga33–N271": 1.99, "Ga42–N271": 1.9, "N271–H272": 1.02}}, {"eV_higher": 0.33, "net_spin_moment_mu_B": 0, "new_bonds_angstrom": {"Ga27–N271": 2.03, "Ga33–N271": 2.02, "Ga42–N271": 1.9, "N271–H272": 1.03}}, {"eV_higher": 0.84, "net_spin_moment_mu_B": 0, "new_bonds_angstrom": {"Ga26–N271": 1.97, "Ga27–N271": 1.98, "Ga33–N271": 1.91, "Ga42–N271": 1.86, "O79–H272": 0.98}}]}}, "run_times": ["r²SCAN relaxation in our DFT code, 23 runs (270 to 271 atoms): 60 to 564 s each on 16 vCPUs (AMD EPYC, AMD EPYC 9755, AMD EPYC 9R45, Intel Xeon, Intel Xeon 6975P-C).", "search of the defect's forms with the learned potential PET-MAD, 6 runs (270 to 271 atoms): 169 to 368 s each on 16 vCPUs (AMD EPYC, Intel Xeon).", "r²SCAN single point with a search for lower states in our DFT code, 3 runs (270 to 271 atoms): 108 to 288 s each on 16 vCPUs (AMD EPYC, Intel Xeon 6975P-C, Intel Xeon Platinum 8488C).", "r²SCAN rough single points on the proposed forms in our DFT code, 16 runs (270 to 271 atoms): 38 to 859 s each on 16 vCPUs (AMD EPYC, AMD EPYC 9755, Intel Xeon, Intel Xeon 6975P-C, Intel Xeon Platinum 8259CL, Intel Xeon Platinum 8488C).", "r²SCAN relaxation in our DFT code, 80 runs (270 to 271 atoms): 10 to 37 s each on one H100.", "relaxations with a learned potential, and not DFT, 13 runs (270 to 271 atoms): 7 to 20 s each on one shared H100.", "r²SCAN single point with a search for lower states in our DFT code, 18 runs (270 to 271 atoms): 12 to 39 s each on one H100.", "HSE06 relaxation in our DFT code, 4 runs (270 to 271 atoms): 278 to 2,872 s each on 16 vCPUs (AMD EPYC, Intel Xeon, Intel Xeon 6975P-C).", "HSE06 single point with a search for lower states in our DFT code, 3 runs (270 to 271 atoms): 558 to 872 s each on 32 vCPUs (AMD EPYC, Intel Xeon).", "HSE06 relaxation in our DFT code, 23 runs (270 to 271 atoms): 15 to 78 s each on one H100.", "HSE06 single point with a search for lower states in our DFT code, 16 runs (270 to 271 atoms): 36 to 117 s each on one H100.", "HISS single point with a search for lower states in our DFT code, 14 runs (270 to 271 atoms): 50 to 126 s each on one H100.", "HISS single point with a search for lower states in our DFT code (270 atoms): 734 s on 32 vCPUs (AMD EPYC).", "TASK single point with a search for lower states in our DFT code, 14 runs (270 to 271 atoms): 12 to 24 s each on one H100.", "TASK single point with a search for lower states in our DFT code (270 atoms): 107 s on 16 vCPUs (AMD EPYC).", "r²SCAN displacements of hydrogen in our DFT code (271 atoms): 1,049 s on 16 vCPUs (Intel Xeon Platinum 8488C)."]}